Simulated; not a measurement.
{"property": "formation energy and charge levels of a defect in a 2D semiconductor or insulator", "host": "monolayer MoS₂ (2H)", "formula": "MoS2", "defect": "an adatom of Ag", "symbol": "Ag_ad", "series": ["Adatoms on monolayer MoS₂, with what is put in changing", "Monolayers with Ag as an adatom, with the host changing"], "method": "Plane-wave PAW DFT in our DFT code, on a free-standing monolayer that repeats only in its plane, with no symmetry and no vibrations. r²SCAN+rVV10 made 72 rough relaxations in a cell of 48 sites at one k-point, from different sites, remade bonds, random moves and net spins, and from the lowest neutral shapes among 120 relaxations in the learned potential PET-MAD and in another. r²SCAN+rVV10 relaxed the lowest few at each charge in the main cell of 108 sites at Γ, and HSE06, which has no dispersion here, relaxed the lowest few of those, and each charge's shape at the next. r²SCAN+rVV10 also tried HSE06's lowest. rev-vdW-DF2 relaxed only r²SCAN+rVV10's lowest, or failing that HSE06's. Each of these three functionals has its own lattice, which is held. Forces were brought under 0.025 eV/Å. The charges from −2 to +2 were tried. The screened hybrid is a single point on HSE06's structure. It is r²SCAN with a share of exact exchange that follows the sheet's calculated screening, from 6% at short range to 100% at long range. Spin–orbit coupling is only in the values that name it, which are single points with any moment along the normal. Each listed charge's lowest state in the main cell was tested by our DFT code's search for lower electronic states. A charged cell is corrected to a lone defect by our own form of the dielectric-slab correction (after Komsa and others, Phys. Rev. X 4, 031044), with r²SCAN+rVV10's static polarisabilities and the far atoms' potentials.", "lab_check_and_known_error": "This kind missed its lab check for levels, sites and ionisation energies, and passed it for the type of doping. The levels were measured by tunnelling in Mo and W dichalcogenides on substrates, while these sheets are free, and are themselves uncertain by 0.1 to 0.35 eV. With spin–orbit shifts added, HSE06's one-electron levels missed 21 measured depths by 0.30 eV on average (14% of the gap, against a mark of 10%), mostly by being shallower, and ordered 87% of clearly different pairs rightly. Its charge transition levels missed 12 by 0.29 eV (15%), the screened hybrid's by 0.27 (14%), and both ordered only 55% rightly. HSE06 had the measured type of doping in 24 of 26 cases, and the site, shape or spin in 10 of 14, some of them measured on thicker crystals, and two hosts' ionisation energies missed by 3% on average. Before doubtful measurements were set aside those were 25 of 29, 10 of 15 and, for three hosts, 6%. No formation energy was checked against a measurement. In r²SCAN+rVV10, and mostly in Mo and W dichalcogenides, a cell about twice as large moved formation energies and levels by 0.02 eV on average (under 1% of the mean energy or gap), though a shallow carrier's can move by 0.2. In that functional VASP repeated 49 formation energies to 0.02 eV on average (0.7% of their mean size), and 99 levels to under 0.01 eV (0.3% of the gap). In 59 cases from across this kind, a search with three times the starts found an HSE06 state that was over 0.1 eV lower (4% of a typical gap) at 10 of 195 charges, by up to 0.85 eV, though at none in a Mo or W dichalcogenide.", "definitions": "A defect counts as named while its guests stay near their sites and no other atom leaves its own by most of a bond. Other defects of the same atoms, such as swaps, weren't searched in full. Charge transition levels are thermodynamic, between the lowest shapes and spins found at each charge, and include the weakly screened energy of charging a sheet in vacuum. Of the band gaps, only the screened hybrid's and G₀W₀'s have that energy too, so a level just beyond another method's edge (a negative depth) can be inside a free sheet's gap. The screened hybrid's depths can be a few tenths of an eV too large, as its gap is mostly wider than G₀W₀'s and lacks spin–orbit coupling. A substrate or a dielectric would narrow the gap, and make donors and acceptors shallower. A carrier spreads over the cell if its mean weight on the outer half of the atoms is over 60% of that on all. A charge that is only such a carrier isn't counted, and a method that doesn't hold a charge has no value for its levels. A defect that is positive at mid-gap acts as a donor, and one that is negative as an acceptor, while a neutral one may still be a deep trap. There two charges are given where a level lies within 0.1 eV, and a neutral defect's spread carrier counts as given up. The screening length is 2π times the in-plane polarisability. One-electron levels are Kohn–Sham eigenvalues above that method's valence band, aligned by the far atoms with no charge correction. They're among the ten bands on either side of the last filled one, less those that spread over the cell. Without spin or spin–orbit coupling each holds two electrons. HSE06's solid reservoirs have r²SCAN+rVV10's cells, which are scaled to its own minimum unless they hold layers, chains or molecules. In a limit that is rich in one of the host's elements, the monolayer sets the other's, and no further compound is considered. A method in which the monolayer is unstable against its elements has no such limits. Heights count from the bent sheet, and nearest atoms are in Å from the defect's middle, with z along the normal. Moments are Hirshfeld's. A small v is a vacancy.", "notes": ["At the charge +2, r²SCAN+rVV10 didn't hold a further hole at the defect.", "At the charge -2, r²SCAN+rVV10 didn't hold a further electron at the defect."], "host_values": {"lattice_constants_Å": {"HSE06": [3.15], "r²SCAN+rVV10": [3.172], "rev-vdW-DF2": [3.17]}, "bonds_in_HSE06_Å": {"Mo–S": [2.39]}, "band_gap_eV": {"HSE06": 2.22, "screened hybrid": 2.75, "r²SCAN+rVV10": 1.77, "rev-vdW-DF2": 1.73, "r²SCAN+rVV10 with spin–orbit coupling": 1.73, "G₀W₀ from r²SCAN, on HSE06's structure": 2.49}, "valence_band_from_the_vacuum_eV": {"HSE06": -6.38, "screened hybrid": -6.66, "r²SCAN+rVV10": -6.16, "rev-vdW-DF2": -6.16, "r²SCAN+rVV10 with spin–orbit coupling": -6.12}, "static_screening_length_in_r²SCAN+rVV10_Å": 42.2, "formation_energy_eV_per_formula_unit": {"HSE06": -2.92, "r²SCAN+rVV10": -2.78, "rev-vdW-DF2": -2.68}}, "formation_energy_when_neutral_eV": {"from fcc Ag": {"HSE06": 2.02, "r²SCAN+rVV10": 2.29, "rev-vdW-DF2": 2.04}}, "energy_released_as_the_free_neutral_atom_joins_the_sheet_eV": {"HSE06": 0.36, "r²SCAN+rVV10": 0.87, "rev-vdW-DF2": 0.72}, "charge_with_the_Fermi_level_at_mid_gap": {"HSE06": "+1", "screened hybrid": "+1", "r²SCAN+rVV10": "+1", "rev-vdW-DF2": "+1 or 0"}, "charges_stable_within_the_gap": {"HSE06": [1, 0], "screened hybrid": [1, 0]}, "charge_transition_levels": [{"transition": "(+1/0)", "from_the_vacuum_eV": {"HSE06": -5.01, "screened hybrid": -5.09, "r²SCAN+rVV10": -5.13, "rev-vdW-DF2": -5.36, "r²SCAN+rVV10 with spin–orbit coupling": -5.13}, "above_the_valence_band_eV": {"HSE06": 1.36, "screened hybrid": 1.57, "r²SCAN+rVV10": 1.03, "rev-vdW-DF2": 0.8, "r²SCAN+rVV10 with spin–orbit coupling": 0.99}, "below_the_conduction_band_eV": {"HSE06": 0.86, "screened hybrid": 1.18, "r²SCAN+rVV10": 0.74, "rev-vdW-DF2": 0.93, "r²SCAN+rVV10 with spin–orbit coupling": 0.74}}, {"transition": "(0/-1)", "caution": "Some of these results are doubtful; see the notes after them.", "from_the_vacuum_eV": {"HSE06": -3.81, "screened hybrid": -3.89, "r²SCAN+rVV10": -4.01, "rev-vdW-DF2": -4.23, "r²SCAN+rVV10 with spin–orbit coupling": -4.01}, "above_the_valence_band_eV": {"HSE06": 2.57, "screened hybrid": 2.77, "r²SCAN+rVV10": 2.15, "rev-vdW-DF2": 1.93, "r²SCAN+rVV10 with spin–orbit coupling": 2.11}, "below_the_conduction_band_eV": {"HSE06": -0.35, "screened hybrid": -0.01, "r²SCAN+rVV10": -0.39, "rev-vdW-DF2": -0.2, "r²SCAN+rVV10 with spin–orbit coupling": -0.38}, "notes_on_the_results": {"caution": ["At the charge -1 the carrier is lower when spread over the cell in HSE06, where a higher state that holds it is counted."]}}], "agreement_of_the_methods": "HSE06, r²SCAN+rVV10 and rev-vdW-DF2 agree on the sign of the formation energy from the elements, and span 0.27 eV, or 12% of the largest. HSE06, screened hybrid, r²SCAN+rVV10 and rev-vdW-DF2 agree on its charge at mid-gap, though a level lies close to there. From the vacuum, the 4 functionals' (+1/0) levels span 0.35 eV, or 16% of HSE06's gap. From the vacuum, the 4 functionals' (0/-1) levels span 0.42 eV, or 19% of HSE06's gap.", "states": [{"charge": 1, "method": "HSE06", "net_spin_μB": 0, "structure": "One Ag lies 1.97 Å beyond the sheet's outer plane of atoms, in a hollow, with 3 S at 2.68 Å.", "Bader_charges_e": ["Ag +0.64"], "one_electron_levels_in_the_gap_eV": {"HSE06": ["1.84: empty, 41% on Ag, 30% on S, 29% on Mo"], "r²SCAN+rVV10 with spin–orbit coupling": ["1.35 (×2): empty"]}, "charge_correction_eV": 0.95, "nearest_atoms": ["Ag 0.00 0.00 3.52", "S -0.01 -1.81 1.55", "S 1.57 0.91 1.55", "S -1.58 0.91 1.55", "Mo 1.58 -0.91 0.00", "Mo -1.59 -0.91 0.00", "Mo 0.00 1.83 0.00"], "next_states_found": [{"higher_by_eV": {"HSE06": 0.01}, "net_spin_μB": 0, "structure": "One Ag lies 1.91 Å beyond the sheet's outer plane of atoms, in line with a site of Mo along the normal, with 3 S at 2.66 Å and 1 Mo at 3.48 Å."}]}, {"charge": 0, "method": "HSE06", "net_spin_μB": 1, "structure": "One Ag lies 2.15 Å beyond the sheet's outer plane of atoms, in a hollow, with 3 S at 2.80 Å.", "largest_moments_μB": ["Ag 0.45", "Mo 0.08", "Mo 0.08", "Mo 0.08"], "Bader_charges_e": ["Ag +0.27"], "one_electron_levels_in_the_gap_eV": {"HSE06": ["1.70: up, filled, 43% on Ag, 29% on S, 28% on Mo"], "r²SCAN+rVV10 with spin–orbit coupling": ["1.42: filled"]}, "nearest_atoms": ["Ag 0.00 0.00 3.72", "S 1.56 0.91 1.58", "S -0.01 -1.81 1.58", "S -1.58 0.91 1.58", "Mo 1.57 -0.90 0.02", "Mo -0.01 1.82 0.02", "Mo -1.58 -0.90 0.02"], "next_states_found": [{"higher_by_eV": {"HSE06": 0.04}, "net_spin_μB": 1, "structure": "One Ag lies 2.16 Å beyond the sheet's outer plane of atoms, in line with a site of Mo along the normal, with 3 S at 2.82 Å."}]}, {"charge": -1, "method": "HSE06", "net_spin_μB": 0, "structure": "One Ag lies 2.17 Å beyond the sheet's outer plane of atoms, in a hollow, with 3 S at 2.78 Å.", "Bader_charges_e": ["Ag +0.08"], "one_electron_levels_in_the_gap_eV": {"HSE06": ["2.02: filled, 35% on Mo, 34% on S, 31% on Ag"], "r²SCAN+rVV10 with spin–orbit coupling": ["1.67 (×2): filled"]}, "charge_correction_eV": 0.77, "nearest_atoms": ["Ag 0.00 0.00 3.74", "S 1.56 0.90 1.62", "S 0.00 -1.80 1.62", "S -1.56 0.90 1.62", "Mo 1.56 -0.90 0.04", "Mo -1.56 -0.90 0.04", "Mo 0.00 1.80 0.04"], "next_states_found": [{"higher_by_eV": {"HSE06": 0.11}, "net_spin_μB": 0, "structure": "One Ag lies 2.19 Å beyond the sheet's outer plane of atoms, in line with a site of Mo along the normal, with 3 S at 2.81 Å."}]}], "lowest_neutral_shapes_of_the_search": [{"method": "r²SCAN+rVV10, roughly, in the small cell", "above_the_lowest_eV": 0.0, "net_spin_μB": 1, "structure": "One Ag lies 2.03 Å beyond the sheet's outer plane of atoms, in a hollow, with 3 S at 2.71 (×2) and 2.74 Å."}, {"method": "r²SCAN+rVV10, roughly, in the small cell", "above_the_lowest_eV": 0.05, "net_spin_μB": 1, "structure": "One Ag lies 2.01 Å beyond the sheet's outer plane of atoms, in line with a site of Mo along the normal, with 3 S at 2.71 Å and 1 Mo at 3.57 Å."}], "run_times": ["r²SCAN+rVV10 single point in our DFT code (48 atoms): 16 s on 4 vCPUs (AMD EPYC).", "r²SCAN+rVV10 rough relaxations of the search, up to eight in turn, in our DFT code, 13 runs (49 atoms): 149 to 8,022 s each on 4 vCPUs (AMD EPYC, Intel Xeon).", "relaxations with a learned potential, and not DFT (49 atoms): 9 s on one shared H100.", "relaxations with the learned potential PET-MAD, and not DFT (49 atoms): 114 s on 16 vCPUs (AMD EPYC).", "r²SCAN+rVV10 single point in our DFT code, 5 runs (108 to 109 atoms): 25 to 79 s each on 16 vCPUs (AMD EPYC).", "r²SCAN+rVV10 relaxation in our DFT code, 9 runs (109 atoms): 41 to 920 s each on 16 vCPUs (AMD EPYC, Intel Xeon).", "HSE06 single point in our DFT code (108 atoms): 13 s on one H200.", "HSE06 relaxation in our DFT code, 6 runs (109 atoms): 11 to 21 s each on one H200.", "HSE06 relaxation in our DFT code, 3 runs (109 atoms): 266 to 306 s each on 16 vCPUs (AMD EPYC, Intel Xeon).", "HSE06 search for a lower electronic state in our DFT code, 3 runs (109 atoms): 31 to 86 s each on one H200.", "HSE06 search for a lower electronic state in our DFT code, 2 runs (109 atoms): 409 to 920 s each on 32 vCPUs (AMD EPYC, Intel Xeon).", "r²SCAN+rVV10 search for a lower electronic state in our DFT code, 5 runs (109 atoms): 191 to 566 s each on 16 vCPUs (AMD EPYC, Intel Xeon).", "screened hybrid single point in our DFT code (108 atoms): 22 s on one H200.", "screened hybrid single point with a search for a lower electronic state in our DFT code, 3 runs (109 atoms): 30 to 69 s each on one H200.", "rev-vdW-DF2 single point in our DFT code (108 atoms): 21 s on 16 vCPUs (AMD EPYC).", "rev-vdW-DF2 relaxation with a search for a lower electronic state in our DFT code, 3 runs (109 atoms): 63 to 147 s each on 16 vCPUs (AMD EPYC, Intel Xeon).", "r²SCAN+rVV10 spin–orbit single point in our DFT code (108 atoms): 10 s on one H200.", "r²SCAN+rVV10 spin–orbit single point with a search for a lower electronic state in our DFT code, 3 runs (109 atoms): 16 to 29 s each on one H200."]}